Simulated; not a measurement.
{"formula": "MgPd", "space_group": "Pm-3m", "property": "shifts of the vibrations at Γ with pressure", "method": {"name": "harmonic modes at Γ, from force constants by perturbation theory in r²SCAN, in cells with 2% less and more volume, with the shape and atoms relaxed", "program": "The DFT code, with our own scripts for the modes and their slopes", "known_error": "In our only test on a metal, Sb, the slope was nearly twice the measured one, while in 14 insulators without moments, half of 62 measured slopes, all under 10 cm⁻¹ per GPa, were met within 0.4."}, "notes": ["A Grüneisen parameter is −d ln ν/d ln V, and a slope is that times the frequency over the bulk modulus, both at zero pressure and 0 K.", "In our tests on 20 non-magnetic metals in r²SCAN, 1.5 times the k-points along each axis changed the highest line's Grüneisen parameter by 3% or less in 18, and by 10 and 14% in the other two.", "In our tests, two codes' Grüneisen parameters differed by up to 0.15 for lines above 170 cm⁻¹, and mostly by up to 0.4 for those from 90 to 150, and none under 90 was compared.", "The k-points can move a metal's low modes far: in our tests a denser mesh raised one by half in one metal, and made a large imaginary one real in another."], "caution": "Some of these results are doubtful; see the notes after them.", "structure": {"cell": {"a": 3.155}, "sites": [["Mg", "1a", 0, 0, 0], ["Pd", "1b", 0.5, 0.5, 0.5]], "relaxed_in": "r²SCAN", "starting_structure": "a measured one from the Crystallography Open Database"}, "values": {"highest_mode_slope_cm-1_per_GPa": 4.5, "highest_mode_gruneisen_parameter": 1.91, "least_gruneisen_parameter_of_modes_from_50_cm-1": 1.91, "modes": [{"frequency_cm-1": 243, "symmetry": "T1u", "allowed_in": "infrared", "gruneisen_parameter": 1.91, "slope_cm-1_per_GPa": 4.5, "kinetic_energy_and_motion": "Mg 81%, Pd 19%"}], "bulk_modulus_GPa": 104}, "ground_state": {"method": "r²SCAN", "program": "dft", "energy_above_hull_meV_per_atom": 0, "magnetic_order": "none"}, "notes_on_the_results": {"notes": ["If it's really a metal, free electrons largely hide the infrared lines.", "A separate calculation of its harmonic spectrum, by frozen waves, found no imaginary mode at its own wavevectors."]}, "run_times": {"this_property": ["r²SCAN relaxation in a fixed cell, 3 runs (2 atoms, 6,912 k-points, 1 step): 6 s each on 4 vCPUs (AMD EPYC), summing to 18 s.", "r²SCAN DFPT Γ-point phonons with their ground state, 3 runs (2 atoms, 6,912 k-points): 25 to 36 s each on 16 vCPUs (AMD EPYC), summing to 89 s.", "Together these used 25 vCPU-minutes."]}}